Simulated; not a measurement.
{"material": "amorphous SiO₂/largely crystalline HfO₂ with an oxide layer of 75% Ce and 25% Sc", "family": "dipole layers between amorphous silica and largely crystalline hafnia", "design": {"dopant": "Ce", "codopant": "Sc", "share": 25}, "added_cations_1e14_per_cm2": {"Ce": 5.44, "Sc": 1.81}, "method": "Learned potentials made this structure. NEP89 quenched the two films, and PET-MAD relaxed them, and then, with every mass set to 25 u, melted the middle of the stack at 5000 K, held it at 3200 K for 4.5 ps, cooled it to 1400 K in 9 ps and then to 100 K, and relaxed it. r²SCAN at 500 eV (PAW, Γ point, dipole correction) then relaxed it for up to 12 steps, towards 0.12 eV/Å. Atoms tagged 0 stayed where the potentials put them, and those tagged 2 moved as one body. The undoped stacks' and crystalline oxides' values were calculated beforehand in the DFT code, with the same PAW files. A threshold shift is the vacuum step of a blank, which is the same stack with a layer of HfO₂, less this stack's.", "check_against_measurements": "This method missed its check: for six elements, differences between mean shifts were 0.32 V off, where 0.25 was allowed and predicting no change gives 0.44. That supports a large change's direction, and not its size. The other quantities are unchecked. No measured shift was compared for Ce. Measured with Sc alone, in other stacks: −0.05 V for a whole film of its oxide, with fixed charge taken out (Adachi et al., ECS Transactions 11(4), 157, 2007).", "limits": "There is no silicon channel, gate metal or fixed charge, and the layer was put at the interface by hand. The potentials have no explicit long-range electrostatics. PET-MAD's energies favour large dipoles more than r²SCAN's do, so it probably exaggerates differences between layers. The slab's free faces can set its gap. The melt's height is fixed by an assumed volume for each oxide, which the added thickness mostly repeats.", "note": "This is one small glass. Its step scatters from glass to glass by 0.6 to 1.2 V, depending on the layer, so only the mean of many is a prediction. A state's shares are as the DFT code divides it among the atoms, and another division would give other shares.", "zero_of_the_shifts": "The blank only adds HfO₂ to HfO₂, which should shift nothing, yet its vacuum step lies 0.26 ± 0.05 V from that of the stack with no layer, for an unknown cause. So the zero of these shifts is unsure by about that much, and those from the blank were mostly more negative than the measured ones.", "threshold_shift_of_all_cells_V": {"mean": -0.376, "standard_error": 0.057, "cells": 125, "mean_from_the_stack_with_no_layer": -0.111}, "r2SCAN": {"vacuum_step_hafnia_less_silica_eV": -0.909, "slab_gap_eV": 1.271, "highest_filled_state_shares": {"O": 0.95, "Si": 0.0, "Hf": 0.04, "Ce": 0.01, "Sc": 0.0}, "lowest_empty_state_shares": {"O": 0.03, "Si": 0.0, "Hf": 0.0, "Ce": 0.97, "Sc": 0.0}, "threshold_shift_V": -0.057, "largest_force_left_eV_per_angstrom": 0.117, "dopants": {"Ce": {"effective_coordination_number": 5.26, "oxygen_bond_angstrom": 2.241, "share_of_its_oxygens_on_Si": 0.38, "share_of_its_oxygens_on_Hf": 0.62}, "Sc": {"effective_coordination_number": 5.32, "oxygen_bond_angstrom": 2.106, "share_of_its_oxygens_on_Si": 0.3, "share_of_its_oxygens_on_Hf": 0.7}}, "Si_O_Si_bridges": 41, "oxygens_on_one_Si": 14, "O_O_bonds": 0}, "HSE06_on_that_structure": {"vacuum_step_hafnia_less_silica_eV": -0.918, "slab_gap_eV": 2.61}, "structure_from_the_learned_potentials": {"cell_angstrom": [10.5, 10.5, 29.0], "elements": "O Si Si Si O O O Si O O O O O O O Si O O Si Si O O Si O O Si O O Si O Si O Si O Si O O O Si O O O O O Si Si O O O Si O O O O Si O O Si O O O O O Si O Si O Si Si Si O O O O Hf O O O Hf Hf O Hf O Hf Hf O O Hf O O O O Hf O O O O Hf Hf O O O Hf O O Hf O O O O Hf O Hf Hf O O Hf Hf Hf O O O O O O O O O Hf O O Hf Hf Hf Hf O O O O Hf O O O O O O O O O O Ce O Ce O Sc O Ce Sc O O O O Ce Ce Ce O O", "tags": "00010101100101010011101101110001011110000001000010010101011110101100010112121211111222221212111212222222112122211212121121221211112122121122211111111111111111111111111", "positions_angstrom": [[7.743, 0.365, 5.399], [9.655, 6.299, 8.018], [7.18, 1.645, 6.274], [9.163, 7.137, 11.01], [1.966, 5.513, 5.601], [2.221, 0.728, 10.557], [10.245, 7.582, 7.233], [2.51, 9.671, 10.131], [7.714, 2.375, 10.684], [6.762, 8.245, 5.205], [7.498, 1.3, 7.852], [2.396, 3.336, 9.492], [8.402, 5.485, 7.367], [2.731, 6.275, 11.384], [0.429, 5.288, 7.939], [9.171, 6.228, 16.109], [3.124, 0.401, 6.626], [3.268, 7.054, 7.363], [1.444, 7.191, 11.671], [4.905, 9.954, 11.862], [0.059, 6.337, 11.418], [9.973, 4.476, 5.648], [4.281, 5.838, 11.135], [7.144, 7.757, 13.971], [5.882, 6.712, 7.192], [1.411, 6.797, 14.56], [8.403, 0.644, 12.349], [7.352, 10.256, 9.951], [1.796, 0.036, 7.495], [5.55, 1.588, 6.075], [4.544, 6.226, 7.95], [1.564, 8.569, 10.838], [3.195, 3.532, 8.042], [9.112, 6.862, 9.421], [1.503, 3.742, 14.396], [0.211, 3.182, 13.603], [5.188, 4.29, 14.732], [1.057, 1.199, 8.39], [6.973, 10.341, 8.401], [4.412, 6.795, 5.065], [4.245, 4.676, 7.568], [9.366, 8.758, 5.213], [4.045, 2.17, 8.151], [5.729, 0.9, 11.661], [7.913, 9.271, 5.794], [8.308, 4.665, 5.97], [7.144, 5.593, 5.166], [2.264, 9.379, 8.541], [3.897, 10.248, 13.081], [2.872, 6.86, 5.786], [5.365, 10.351, 8.043], [4.654, 6.27, 9.583], [7.734, 9.245, 7.442], [4.057, 9.432, 10.577], [6.051, 6.814, 5.58], [3.893, 9.84, 18.119], [7.751, 3.126, 5.944], [7.32, 0.878, 11.142], [7.738, 6.616, 11.632], [9.22, 7.558, 19.479], [4.496, 4.271, 11.482], [1.903, 3.441, 7.03], [5.207, 6.61, 12.236], [0.908, 4.65, 6.507], [0.201, 2.461, 10.662], [6.576, 7.437, 12.491], [0.64, 10.018, 6.524], [0.274, 8.526, 6.033], [4.538, 0.976, 7.193], [1.467, 1.986, 9.78], [1.712, 7.989, 5.395], [8.262, 7.435, 16.617], [4.868, 2.191, 18.175], [2.158, 5.75, 22.113], [0.208, 3.474, 17.707], [10.131, 2.255, 21.907], [1.309, 7.467, 20.334], [2.159, 9.251, 22.116], [7.262, 3.627, 15.372], [7.08, 3.202, 18.696], [2.22, 2.821, 18.278], [9.286, 5.598, 19.61], [0.636, 4.794, 19.326], [3.624, 9.249, 23.514], [6.289, 0.506, 22.412], [7.404, 2.258, 22.114], [4.876, 5.756, 21.93], [6.289, 7.504, 22.412], [9.035, 3.388, 19.069], [4.919, 0.503, 23.886], [7.239, 3.149, 13.384], [7.734, 4.006, 23.931], [0.424, 8.482, 18.662], [0.238, 1.416, 17.516], [2.619, 7.561, 15.302], [7.401, 9.256, 22.117], [1.376, 9.97, 19.54], [3.624, 2.249, 23.514], [8.881, 2.254, 23.495], [10.173, 7.505, 23.861], [7.733, 0.507, 23.929], [10.13, 5.754, 21.907], [3.623, 5.75, 23.512], [4.876, 9.255, 21.931], [3.992, 4.854, 18.535], [7.476, 9.24, 19.446], [2.476, 7.499, 23.93], [6.292, 4.181, 17.131], [2.476, 4.0, 23.93], [4.92, 7.501, 23.887], [1.044, 0.5, 22.395], [5.266, 6.987, 16.993], [2.364, 5.837, 19.611], [1.044, 3.999, 22.392], [3.874, 7.308, 19.289], [2.476, 0.499, 23.935], [5.354, 0.47, 16.986], [8.881, 5.753, 23.494], [3.978, 2.857, 19.957], [1.586, 9.494, 16.951], [10.174, 4.001, 23.863], [6.337, 7.668, 20.122], [10.172, 0.504, 23.862], [4.92, 4.003, 23.888], [1.699, 6.994, 17.909], [4.877, 2.256, 21.931], [8.824, 2.727, 16.328], [7.404, 5.375, 19.089], [5.581, 6.167, 18.744], [5.674, 1.929, 15.552], [2.159, 2.248, 22.116], [2.115, 0.767, 18.078], [1.044, 7.501, 22.392], [8.88, 9.254, 23.494], [8.888, 0.717, 16.953], [7.403, 5.755, 22.115], [2.675, 4.094, 20.64], [5.89, 3.693, 20.232], [7.734, 7.504, 23.929], [6.289, 4.005, 22.413], [10.129, 9.254, 21.907], [6.371, 0.156, 20.286], [0.539, 10.301, 14.256], [4.737, 9.423, 15.718], [10.447, 6.907, 15.27], [1.296, 7.732, 13.208], [8.376, 5.233, 15.117], [2.899, 2.922, 14.138], [7.217, 1.315, 17.846], [6.167, 8.945, 11.99], [9.215, 2.949, 12.102], [8.21, 10.127, 15.414], [3.667, 9.361, 20.136], [6.571, 9.368, 17.68], [6.571, 8.208, 15.933], [9.33, 8.604, 11.649], [9.234, 9.429, 13.637], [3.357, 7.952, 17.141], [3.248, 0.981, 19.988], [9.714, 5.411, 17.421], [9.237, 9.851, 18.432], [3.242, 1.129, 16.344], [4.978, 2.981, 13.115], [2.581, 10.009, 14.815], [3.983, 3.406, 16.504], [1.76, 5.32, 14.026], [1.33, 3.802, 16.017]]}, "structure_after_r2SCAN": {"cell_angstrom": [10.5, 10.5, 29.0], "elements": "O Si Si Si O O O Si O O O O O O O Si O O Si Si O O Si O O Si O O Si O Si O Si O Si O O O Si O O O O O Si Si O O O Si O O O O Si O O Si O O O O O Si O Si O Si Si Si O O O O Hf O O O Hf Hf O Hf O Hf Hf O O Hf O O O O Hf O O O O Hf Hf O O O Hf O O Hf O O O O Hf O Hf Hf O O Hf Hf Hf O O O O O O O O O Hf O O Hf Hf Hf Hf O O O O Hf O O O O O O O O O O Ce O Ce O Sc O Ce Sc O O O O Ce Ce Ce O O", "tags": "00010101100101010011101101110001011110000001000010010101011110101100010112121211111222221212111212222222112122211212121121221211112122121122211111111111111111111111111", "positions_angstrom": [[7.743, 0.365, 5.399], [9.655, 6.299, 8.018], [7.18, 1.645, 6.274], [9.237, 7.072, 10.984], [1.966, 5.513, 5.601], [2.285, 0.721, 10.537], [10.245, 7.582, 7.233], [2.581, 9.66, 10.121], [7.7, 2.327, 10.72], [6.762, 8.245, 5.205], [7.498, 1.3, 7.852], [2.399, 3.336, 9.491], [8.402, 5.485, 7.367], [2.823, 6.245, 11.385], [0.429, 5.288, 7.939], [9.339, 5.895, 16.098], [3.124, 0.401, 6.626], [3.268, 7.054, 7.363], [1.529, 7.148, 11.654], [4.998, 9.796, 11.835], [0.158, 6.303, 11.332], [9.973, 4.476, 5.648], [4.352, 5.769, 11.106], [7.267, 7.581, 13.93], [5.882, 6.712, 7.192], [1.541, 6.536, 14.521], [8.506, 0.571, 12.317], [7.381, 10.225, 9.94], [1.796, 0.036, 7.495], [5.55, 1.588, 6.075], [4.544, 6.226, 7.95], [1.668, 8.571, 10.904], [3.195, 3.532, 8.042], [9.108, 6.849, 9.405], [1.655, 3.497, 14.333], [0.338, 2.94, 13.584], [5.332, 4.018, 14.776], [1.057, 1.199, 8.39], [6.973, 10.341, 8.401], [4.412, 6.795, 5.065], [4.245, 4.676, 7.568], [9.366, 8.758, 5.213], [4.045, 2.17, 8.151], [5.809, 0.761, 11.73], [7.913, 9.271, 5.794], [8.308, 4.665, 5.97], [7.144, 5.593, 5.166], [2.264, 9.379, 8.541], [3.98, 9.959, 13.059], [2.872, 6.86, 5.786], [5.365, 10.351, 8.043], [4.699, 6.269, 9.575], [7.734, 9.245, 7.442], [4.145, 9.413, 10.504], [6.051, 6.814, 5.58], [4.041, 9.462, 18.046], [7.751, 3.126, 5.944], [7.381, 0.808, 11.157], [7.855, 6.476, 11.625], [9.45, 7.183, 19.445], [4.543, 4.186, 11.388], [1.903, 3.441, 7.03], [5.317, 6.446, 12.241], [0.908, 4.65, 6.507], [0.226, 2.42, 10.651], [6.681, 7.292, 12.464], [0.64, 10.018, 6.524], [0.274, 8.526, 6.033], [4.538, 0.976, 7.193], [1.499, 1.969, 9.772], [1.712, 7.989, 5.395], [8.444, 7.109, 16.618], [5.027, 1.786, 18.137], [2.363, 5.34, 22.028], [0.401, 3.136, 17.67], [10.336, 1.845, 21.821], [1.556, 7.095, 20.251], [2.364, 8.84, 22.031], [7.386, 3.31, 15.416], [7.337, 2.837, 18.692], [2.426, 2.44, 18.229], [9.52, 5.231, 19.608], [0.873, 4.441, 19.252], [3.829, 8.839, 23.428], [6.494, 0.096, 22.326], [7.609, 1.847, 22.029], [5.081, 5.345, 21.844], [6.494, 7.094, 22.327], [9.291, 3.008, 19.066], [5.124, 0.093, 23.801], [7.344, 2.964, 13.396], [7.94, 3.596, 23.845], [0.616, 8.103, 18.588], [0.428, 1.083, 17.476], [2.795, 7.251, 15.231], [7.606, 8.846, 22.032], [1.536, 9.597, 19.478], [3.829, 1.839, 23.428], [9.086, 1.844, 23.409], [10.378, 7.094, 23.776], [7.938, 0.097, 23.844], [10.335, 5.343, 21.821], [3.828, 5.339, 23.426], [5.081, 8.845, 21.845], [4.146, 4.48, 18.4], [7.681, 8.837, 19.391], [2.681, 7.089, 23.845], [6.471, 3.873, 17.187], [2.681, 3.589, 23.844], [5.125, 7.091, 23.802], [1.25, 0.089, 22.309], [5.492, 6.607, 16.929], [2.605, 5.448, 19.564], [1.249, 3.589, 22.306], [4.134, 6.882, 19.232], [2.681, 0.089, 23.849], [5.552, 0.129, 16.955], [9.086, 5.343, 23.409], [4.174, 2.412, 19.925], [1.718, 9.174, 16.87], [10.38, 3.591, 23.777], [6.567, 7.252, 20.015], [10.377, 0.094, 23.777], [5.125, 3.593, 23.803], [1.958, 6.678, 17.836], [5.082, 1.846, 21.846], [8.975, 2.432, 16.349], [7.655, 4.974, 19.101], [5.82, 5.716, 18.658], [5.881, 1.635, 15.572], [2.364, 1.838, 22.031], [2.293, 0.392, 18.035], [1.249, 7.09, 22.307], [9.085, 8.844, 23.409], [9.082, 0.392, 16.948], [7.608, 5.345, 22.03], [2.913, 3.702, 20.566], [6.069, 3.33, 20.152], [7.939, 7.094, 23.843], [6.494, 3.595, 22.327], [10.334, 8.844, 21.821], [6.589, -0.235, 20.214], [0.654, 10.113, 14.245], [4.904, 9.067, 15.688], [10.617, 6.577, 15.283], [1.354, 7.558, 13.231], [8.507, 4.925, 15.107], [3.058, 2.714, 14.015], [7.416, 0.966, 17.837], [6.256, 8.776, 11.922], [9.268, 2.874, 12.117], [8.354, 9.876, 15.395], [3.825, 8.919, 20.068], [6.736, 9.027, 17.64], [6.754, 7.871, 15.912], [9.379, 8.542, 11.595], [9.365, 9.337, 13.592], [3.632, 7.572, 17.065], [3.43, 0.55, 19.948], [9.899, 5.055, 17.383], [9.428, 9.47, 18.353], [3.407, 0.79, 16.272], [5.095, 2.92, 13.026], [2.728, 9.676, 14.821], [4.093, 3.047, 16.504], [1.873, 5.074, 13.934], [1.55, 3.49, 15.963]]}, "run_times": ["melt and quench of 2 cells with the learned potential PET-MAD, 64 runs (167 atoms): 2,553 to 7,236 s each on 4 vCPUs (AMD EPYC, Intel Xeon).", "r²SCAN relaxation, 128 runs (167 atoms): 514 to 8,829 s each on 16 vCPUs (AMD EPYC, Intel Xeon).", "HSE06 single point, 4 runs (167 atoms): 463 to 1,348 s each on 16 vCPUs (AMD EPYC, Intel Xeon)."]}